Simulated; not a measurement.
{"formula": "K4P2S6", "space_group": "P2_1/c", "property": "electric field gradients and quadrupole couplings", "method": {"name": "r²SCAN+rVV10", "program": "our DFT code", "known_error": "In our tests on 74 crystals, 83 quadrupole couplings of various elements lay typically 10% from the measured ones, and within 25% four times in five, though small ones can be far off."}, "notes": ["The gradients are for atoms at rest. Vzz is the tensor's principal value of largest size. A coupling is the size of eQVzz/h, for the isotope's tabulated quadrupole moment Q (Stone, IAEA, INDC(NDS)-0833, 2021). A site's number counts its element's sites in the structure's order.", "The remaining notes are on the crystal's structure and ground state.", "The gap in r²SCAN+rVV10 is typically 20 to 30% too narrow, by our tests."], "structure": {"cell": {"a": 13.067, "b": 11.826, "c": 8.361, "beta": 91.32}, "sites": [["K", "4e", 0.0651, 0.1935, 0.3627], ["K", "4e", 0.2078, 0.6175, 0.7733], ["K", "4e", 0.3253, 0.57, 0.339], ["K", "4e", 0.4055, 0.236, 0.2266], ["P", "4e", 0.0709, 0.5032, 0.4245], ["P", "4e", 0.4279, 0.5329, 0.9377], ["S", "4e", 0.0319, 0.0515, 0.7038], ["S", "4e", 0.1094, 0.6699, 0.4295], ["S", "4e", 0.1781, 0.0962, 0.0362], ["S", "4e", 0.3126, 0.0719, 0.5015], ["S", "4e", 0.4079, 0.6928, 0.0204], ["S", "4e", 0.4536, 0.531, 0.6994]], "relaxed_in": "r²SCAN+rVV10", "starting_structure": "a calculated one from the Materials Project"}, "values": {"sites": {"K1": {"Vzz_1e21_V_per_m2": -1.73, "asymmetry": 0.39, "Vzz_axis": "at 20° to its shortest bond (to S)", "isotope": "39K", "quadrupole_coupling_size_MHz": 2.52, "highest_NQR_line_MHz": 1.29}, "K2": {"Vzz_1e21_V_per_m2": 1.48, "asymmetry": 0.78, "Vzz_axis": "at 76° to its shortest bond (to S)", "isotope": "39K", "quadrupole_coupling_size_MHz": 2.16, "highest_NQR_line_MHz": 1.19}, "K3": {"Vzz_1e21_V_per_m2": -1.67, "asymmetry": 0.23, "Vzz_axis": "at 32° to its shortest bond (to S)", "isotope": "39K", "quadrupole_coupling_size_MHz": 2.44, "highest_NQR_line_MHz": 1.23}, "K4": {"Vzz_1e21_V_per_m2": -2.27, "asymmetry": 0.5, "Vzz_axis": "at 23° to its shortest bond (to S)", "isotope": "39K", "quadrupole_coupling_size_MHz": 3.31, "highest_NQR_line_MHz": 1.72}, "P1": {"Vzz_1e21_V_per_m2": -0.97, "asymmetry": 0.79}, "P2": {"Vzz_1e21_V_per_m2": -0.6, "asymmetry": 0.27}, "S1": {"Vzz_1e21_V_per_m2": 18.9, "asymmetry": 0.13, "isotope": "33S", "quadrupole_coupling_size_MHz": 31.7, "highest_NQR_line_MHz": 15.9}, "S2": {"Vzz_1e21_V_per_m2": 18.7, "asymmetry": 0.1, "isotope": "33S", "quadrupole_coupling_size_MHz": 31.3, "highest_NQR_line_MHz": 15.7}, "S3": {"Vzz_1e21_V_per_m2": 19.2, "asymmetry": 0.16, "isotope": "33S", "quadrupole_coupling_size_MHz": 32.3, "highest_NQR_line_MHz": 16.2}, "S4": {"Vzz_1e21_V_per_m2": 19.2, "asymmetry": 0.11, "isotope": "33S", "quadrupole_coupling_size_MHz": 32.2, "highest_NQR_line_MHz": 16.1}, "S5": {"Vzz_1e21_V_per_m2": 19.0, "asymmetry": 0.12, "isotope": "33S", "quadrupole_coupling_size_MHz": 31.8, "highest_NQR_line_MHz": 16.0}, "S6": {"Vzz_1e21_V_per_m2": 18.9, "asymmetry": 0.14, "isotope": "33S", "quadrupole_coupling_size_MHz": 31.8, "highest_NQR_line_MHz": 15.9}}}, "ground_state": {"method": "r²SCAN+rVV10", "program": "our DFT code", "energy_above_hull_meV_per_atom": 0, "magnetic_order": "none"}, "notes_on_the_results": {"notes": ["The remaining notes are on the crystal's structure and ground state.", "An estimate puts this formula's other structure higher. It rests on a stored DFT result in ABINIT's r²SCAN, shifted by a fit to the scale of our DFT code's r²SCAN+rVV10. Only the shift depends on a structure that a learned potential relaxed."]}, "run_times": {"this_property": ["Our DFT code, r²SCAN+rVV10 single point with electric field gradients (48 atoms, 36 k-points): 37 s on 16 vCPUs (AMD EPYC)."]}}